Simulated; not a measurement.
{"formula": "Li3Ce2YSe6", "space_group": "C2/m", "property": "refractive index and optical absorption", "method": {"name": "r²SCAN by independent particles, moved to HSE06's gap, without excitons, local fields, phonons or spin–orbit coupling", "program": "dft", "known_error": "We have no test on magnets, and in our tests on 54 other crystals with direct gaps over 1.2 eV, it missed the refractive index measured below the gap by 3% on average."}, "notes": ["Spin–orbit coupling, which is left out, splits a partly filled f shell, and may change the gap and this spectrum markedly.", "The onsets share the error of HSE06's gap. We have no test on such magnets, and in our tests on 44 magnetic insulators of 3d metals HSE06 missed the measured gap by 0.7 eV on average.", "Coordinates of k are in the reciprocal axes of the conventional cell.", "The remaining notes are on the crystal's structure and ground state.", "r²SCAN leaves the 4f electron of trivalent Ce at the Fermi level, which can make an insulator a metal. A partly filled 4f shell has several states in r²SCAN, and a calculation can end in one that is up to 0.1 eV per atom above the lowest.", "r²SCAN can choose the wrong magnetic order, or give one to a crystal that really has none."], "caution": "Some of these results are doubtful; see the notes after them.", "structure": {"cell": {"a": 7.255, "b": 12.583, "c": 6.935, "beta": 110.24}, "sites": [["Li", "2a", 0, 0, 0], ["Li", "4g", 0, 0.3416, 0], ["Ce", "4h", 0, 0.1674, 0.5], ["Y", "2d", 0, 0.5, 0.5], ["Se", "4i", 0.2598, 0, 0.7539], ["Se", "8j", 0.2466, 0.3384, 0.7563]], "relaxed_in": "r²SCAN", "starting_structure": "a calculated one from the Alexandria database"}, "values": {"refractive_index_at_long_wavelengths": 2.24, "electronic_permittivity": 5.02, "refractive_index_at_589_nm": 2.32, "refractive_index_at_589_nm_by_polarisation": {"perpendicular to the ab plane": 2.26, "along a": 2.35, "along b": 2.35}, "birefringence_at_long_wavelengths": 0.085, "birefringence_at_589_nm": 0.099, "abbe_number": null, "onset_of_direct_absorption_at_1_per_μm_eV": 3.02, "onset_above_band_gap_eV": 0.53, "onset_of_direct_absorption_at_10_per_μm_eV": 4.84, "direct_absorption_at_589_nm_per_μm": 0, "efficiency_of_an_ideal_solar_cell_0.5_μm_thick_by_direct_absorption_percent": 2.9}, "ground_state": {"method": "r²SCAN", "program": "dft", "energy_above_hull_meV_per_atom": 0, "magnetic_order": "antiferromagnetic", "kind_of_order_is_decided_in_this_method": false}, "notes_on_the_results": {"notes": ["Every transition is moved up by 2.04 eV, which makes the least direct gap 2.92 eV, as in HSE06. The band gap in HSE06 is 2.49 eV, and without phonons nothing is absorbed between the two.", "The transition across r²SCAN's least direct gap, at the zone-boundary point k = (0, 1, 0), is weak: its Kane energy 2|p|²/m is 0.02 eV, as a mean over polarisations. The first transition at that point whose mean Kane energy is 1 eV or more lies 2.15 eV higher.", "Some polarisation reaches 1 per μm at 3.00 eV, and at 3.09 eV all of them do, a spread of 0.09 eV. The first polarisation lies along b and the last perpendicular to the ab plane, 90° apart.", "Up to 10 eV, the mean ε₂, smoothed by 0.1 eV, has peaks of 0.25 at 3.1 eV, 8.1 at 5.8 eV and 11 at 8.1 eV.", "The mean index rises by 0.0650 from 656 to 486 nm, for an Abbe number of 20.3, which doesn't count, since with phonons the crystal would absorb some of that light across its indirect gap.", "Sunlight (AM1.5G) offers 6.3 mA/cm² above the band gap of 2.49 eV, of which a film 500 nm thick on a mirror, with no reflection at its front, absorbs 1.5 by direct transitions. With only the radiative loss of a perfect absorber with that gap, a film's efficiency would be 2.9%. With so indirect a gap a real film also absorbs with a phonon's help, as silicon does, and could be far more efficient. That is as uncertain as the absorption near the edge.", "The shift exceeds the gap that it corrects, so the strength of the absorption near the edge is uncertain. Where that absorption is strong, the index is uncertain too, even at long wavelengths. In a magnet one shift for all transitions is crude, and those within an ion's own shell, which colour many such crystals, are missing. r²SCAN misplaces the f levels of Ce, so the transitions from or to them are unreliable.", "The remaining notes are on the crystal's structure and ground state.", "The magnetic order is undecided, since the lowest states are too close to rank with confidence.", "The gap depends on the order: in r²SCAN and on the same k-points, another state, with a net moment of 2.0 μB per formula unit, has a gap that is 0.11 eV narrower.", "Beside the open 4f shell of trivalent Ce, the gap in r²SCAN usually opens at the 4f levels, and one of this size was typically a third of HSE06's in our tests."]}, "run_times": {"this_property": ["HSE06 single point with band energies, 2 runs (12 atoms, 3×3×3 k-mesh, bands at 8 k-points, spin-polarised): 5.3 to 5.7 min each on 16 vCPUs (Intel Xeon).", "PBEsol+U single point, 2 runs (12 atoms, 12 k-points, spin-polarised): 16 to 20 s each on 4 vCPUs (Intel Xeon).", "PBEsol+U search for the lowest filling of the orbitals (12 atoms, 12 k-points, spin-polarised, light settings): 31 s on 4 vCPUs (Intel Xeon).", "r²SCAN single point with independent-particle optics, 2 runs (12 atoms, 135 k-points, spin-polarised): 2.0 min (1 k-point for the optics, 48 empty bands) and 27 min (84 empty bands, k·p interpolation between the k-points) on 16 vCPUs (Intel Xeon).", "Together these used 11 vCPU-hours."]}}